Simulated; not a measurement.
{"title": "Selective deposition: a molecule's loss from a full layer of BuNH₂ [butylamine] on amorphous Al₂O₃ with 7.2 OH per nm², by heat", "notation": "A star marks what is bound to the surface. Where an atom or a bond is called the face's, it may be the layer's.", "scope": "Only a few sorts of loss were searched, and “the by-product” is whatever leaves the layer. The molecule's going back as it came isn't among them. A step that takes a proton of the face's was tried only for a molecule with one nearby. No other isomer of what leaves was searched.", "series": [{"series": "Selective deposition: a molecule's loss from a layer of BuNH₂ [butylamine] on each surface, by heat", "what_changes": "the surface"}, {"series": "Selective deposition: a molecule's loss from a layer of each inhibitor on amorphous Al₂O₃ with 7.2 OH per nm², by heat", "what_changes": "the inhibitor"}], "method": {"slab": "The slab was cut from a glass that the learned potential PET-MAD-S 1.6 quenched from the melt, and that r²SCAN+rVV10 relaxed to zero stress. Its lower part is held, and carries three split water molecules. That potential placed the water, and annealed the slab, and r²SCAN+rVV10 then chose among several forms. It carries a layer of C₄H₁₀N from BuNH₂, held by N–Al bonds, in place of some of the face's OH (BuNH₂ + OH* → C₄H₁₀N* + H₂O), with 4 in the cell, or 3.6 per nm². Learned potentials proposed that packing, and it's full by our own criterion. For each sort of loss up to three molecules were tried, from the half that the potential finds better held (or the nearest pairs, for a disulfide), and the easiest is given. A weaker one may go sooner, and the last ones later. For this record DFT relaxed all but the 52 held atoms of the slab's 163 (Al₃₆C₁₆H₅₀N₄O₅₇), in a periodic cell of 10.36 by 10.70 Å at 90° (1.11 nm²) that is 30 Å high.", "dft": "Plane-wave PAW DFT, with a cutoff of 540 eV (around which the plane waves fade out), the Γ point alone, Gaussian smearing of 0.01 eV and a dipole correction. Each gas is one molecule in a box, at the same cutoff. Structures were converged on r²SCAN+rVV10's own forces, to 0.03 eV/Å unless a doubt says otherwise, by our optimiser, in which a learned potential only chooses the next point. Each energy is then a single point with a search for lower electronic states, magnetic ones included. The values in HSE06-D3(BJ), optB88-vdW, rev-vdW-DF2 and ωB97M-V are such single points on r²SCAN+rVV10's structures, and not those methods' own minima or saddles.", "search_for_reactions": "The sorts of reaction were chosen by rule, from the molecule's groups and the face's sites. Each was searched with the potential PET-MAD (PET-MAD-S 1.6, learned from r²SCAN without spin), with D3(BJ) added, from many conformers at a few sites of each kind, by climbing from half-made bonds and by driving them. DFT followed the likeliest paths of the likeliest sorts, going by their tops and by how firmly their products are held. A product is its own path's, and a lower one may lie at another site. No barrier was searched for between the layer and a path's own start. A lower path, or another reaction altogether, may exist.", "warnings": "The optimiser's points go through the program's interface for dynamics, which can warn of a trajectory's energy whenever the search jumps to an unrelated structure. A real change of electronic state at a given structure shows against its single point, and is then listed as a doubt.", "states": "All of these are r²SCAN+rVV10's, unless a key names another method. An atom's number is its place in the cell, and a bonded neighbour is any atom within about 1.3 times the sum of the covalent radii, which at a saddle can be a mere contact. Energies count from the surface before the step, with any arriving gas far away. A slab's gap and edges are those of the whole thin slab at its k-points, surface states and underside included, so they aren't the material's own. Where a molecule has no bound empty level, its LUMO is a state of its box. The dipole is the whole cell's, and is positive where its positive end is on top. Positions are those of the molecule and the atoms that hold it, with the vacuum along +z."}, "known_errors": ["This method's transition states missed our check against measurements: r²SCAN+rVV10 put 18 of 19, mostly of small molecules on silicon and metals, lower against the gas than experiments do, and was off by 0.38 eV on average (76% of their mean size, or 3.7 decades in a rate at 250 °C), and rev-vdW-DF2 by 0.30 eV (59%). A second check judged r²SCAN+rVV10's mean errors by pass marks that we fixed beforehand. Its measurements are mostly of small molecules, and its desorptions mostly of weakly bound ones, near 200 K. The 55 free-energy barriers to desorption from metals were 22% off, mostly too high, which passes, but is no better than guessing one value for all (rev-vdW-DF2 was 30% off, mostly too low, and misses). Without Au and Ag r²SCAN+rVV10's error is 32%, which would miss. The 31 on bare oxides and graphite were 18% off, which passes (rev-vdW-DF2 was 29% off, and misses). The 20 prefactors of desorption were 1.5 decades off, mostly too high, which only just passes, but is no better than guessing one value for all. The 16 free-energy barriers to a first reaction on metals were 26% off, mostly too low, which misses (rev-vdW-DF2 was 26% off, mostly too low, and misses). The 14 free-energy barriers to a layer's decomposition on metals were 51% off, mostly too high, which misses, and is no better than guessing one value for all (rev-vdW-DF2 was 50% off, and misses). The worst was four times too high, in a perfect layer that left its fragments no free site, and 3 more layers gave no value. The 10 chances that a precursor reacts at a collision were 4.2 decades off, too high in 8, which misses, and is no better than guessing one value for all (rev-vdW-DF2 was 4.0 decades off, too high in 8, and misses). About half of those references are our estimates from the dose that saturates a face, whereas the calculation is for its best site. The 12 chances that H₂ or CH₄ reacts at a collision with a metal were 1.6 decades off, too high in 12, which passes (rev-vdW-DF2 was 1.0 decades off, too high in 10, and passes). The 43 full layers' densities were 27% off, which misses. On metals the outcome was right for 42 of 43 molecules that react on heating, and 18 of 27 that leave whole, which misses. Another 5 of its slowest cases hadn't ended. No rate was checked for a precursor of Mo, Ru or Hf, on a native oxide, or for any precursor on a layer.", "Outside the rates, energies are electronic ones, extrapolated to no smearing, with no zero-point, thermal or entropy terms and no spin–orbit coupling. They hold for this slab and coverage, and the slab's size wasn't varied for this case.", "The layer is one small, perfect patch, and its neighbours' rearranging adds noise to every energy. A molecule beside a gap, a step or an earlier loss may go much sooner. One that has made further bonds to the face or to its neighbours, which this layer leaves out, may go much later.", "These are calculated steps on ideal slabs, and no forecast of whether or where a film grows, even where the methods agree. A rule that we built on such steps called 22 of 50 published cases of selective deposition rightly (44%), where always saying “no selectivity” gets 25.", "The Al₂O₃ slab isn't in its lowest form. The values here count from the slab as it was prepared, unless they say otherwise."], "doubts": ["This is one patch of 1.1 nm² of one glass, whose sites differ from each other and from other patches'.", "Some of these results are doubtful; see the notes after them."], "reactions": [{"sort": "desorption of a molecule that has taken a proton back", "equation": "BuNH₂* → BuNH₂", "reacting_bonds": {"where_the_path's_search_began": "from its site, for the first molecule that was tried", "bonds_to_break": ["N108–Al79"]}, "outcome": "No saddle was found. The path rose to a shallow minimum 1.01 eV above its start. So as far as it was followed, the step needs only the rise to the products apart. The rest of the way to the gas wasn't calculated.", "doubts": ["Some of these results are doubtful; see the notes after them."], "values": [{"quantity": "energy of the path's last minimum, from the surface before it. It lies near or above the products apart, and no barrier between the two is known", "eV": {"r²SCAN+rVV10": 1.01, "HSE06-D3(BJ)": 1.0, "optB88-vdW": 1.05, "rev-vdW-DF2": 0.83, "ωB97M-V": 1.06}, "agreement": "The slab's 5 methods with dispersion agree on the sign, and span 0.23 eV, or 23% of r²SCAN+rVV10's value."}, {"quantity": "reaction energy with the by-product in the gas, from the surface before it", "eV": {"r²SCAN+rVV10": 1.09, "HSE06-D3(BJ)": 1.1, "optB88-vdW": 1.17, "rev-vdW-DF2": 0.9, "ωB97M-V": 1.15}, "agreement": "The slab's 5 methods with dispersion agree on the sign, and span 0.27 eV, or 25% of r²SCAN+rVV10's value."}], "states": [{"state": "the path's start", "is": "a minimum", "energy_eV": 0.0, "lengths_Å": {"N108–Al79": 2.13}}, {"state": "the path's end", "is": "a minimum", "energy_eV": 1.01, "lengths_Å": {"N108–Al79": 8.6}, "bonded_neighbours_Å": {"Al79": "O69 1.73, O61 1.74, O46 1.79, O75 1.82", "N108": "H118 1.01, H101 1.01, C107 1.46"}, "bader_charges_e": {"Al79": 2.57, "N108": -1.04}, "gap_eV": {"r²SCAN+rVV10": 4.37, "HSE06-D3(BJ)": 5.39}, "dipole_e_Å": 0.5}, {"state": "the surface after the step", "is": "a minimum", "bonded_neighbours_Å": {"Al79": "O69 1.73, O61 1.74, O46 1.79, O75 1.82"}, "bader_charges_e": {"Al79": 2.57}, "gap_eV": {"r²SCAN+rVV10": 4.36, "HSE06-D3(BJ)": 5.4}, "band_edges_from_the_vacuum_eV": {"r²SCAN+rVV10": {"highest_filled": -5.64, "lowest_empty": -1.29}, "HSE06-D3(BJ)": {"highest_filled": -6.44, "lowest_empty": -1.04}}, "dipole_e_Å": 0.29, "other_bonds_since_the_reactants": "O70–Al83 parted"}, {"state": "the leaving gas", "is": "a molecule of C₄H₁₁N", "bonded_neighbours_Å": {"N108": "H118 1.01, H101 1.01, C107 1.46"}, "bader_charges_e": {"N108": -1.04}, "homo_lumo_gap_eV": {"r²SCAN+rVV10": 5.53, "HSE06-D3(BJ)": 6.01}}], "positions_Å": {"the surface after the step": "O46 2.50 5.67 12.62; O61 0.68 5.62 14.65; O69 2.76 3.82 14.85; O75 3.60 6.69 14.90; Al79 2.39 5.44 14.38"}, "notes_on_the_results": {"doubts": ["By the surface after the step, O70–Al83 parted too. The energies include that."]}}], "other_sorts_that_were_searched": [{"sort": "loss of an alkene", "equation": "C₄H₁₁N* → C₄H₈ + H₂N* + H*", "outcome": "The potential ranked it behind those above, so DFT didn't follow it."}], "rates": {"about": "Rates are by transition-state theory, from each named method's energies on r²SCAN+rVV10's structures, with a value for each temperature. The spread is the range of the methods' logarithms. rev-vdW-DF2 and optB88-vdW are close kin, so their agreement shows little. Gases are ideal, with their translation, rigid rotation, symmetry number and spin. Calculated vibrations are r²SCAN+rVV10's harmonic ones, of the whole molecule and of the surface's light atoms that it engages. A small imaginary one counts as real, and any under 50 cm⁻¹ is raised to that. Every site is taken to cover 0.2 nm², to match the calculated one, to ignore its neighbours and to trap each molecule that strikes it while it's empty. Desorption follows from that by detailed balance. “At once” marks a constant over kT/h, about 10¹³ s⁻¹, where this theory fails and no spread is given. A reaction's rate is how fast an unreacted site is converted for good, if that were its only reaction. A layer's group that leaves as a molecule counts as lost only once it's in the gas. Tunnelling, other conformers and a weakly bound molecule's free gliding are left out, so the spread isn't the whole error. These are single steps on an ideal face, and not rates of growth.", "celsius": [150, 250, 350, 450], "reactions": [{"equation": "BuNH₂* → BuNH₂", "note": "Its energy rises all the way to its products, with no transition state.", "vibrations": "calculated", "desorption_of_its_by_product": "at once", "log10_rate_per_site_per_second": {"r²SCAN+rVV10": [3.9, 6.2, 7.8, 9.0], "rev-vdW-DF2": [6.1, 8.0, 9.3, 10.3], "optB88-vdW": [3.4, 5.8, 7.5, 8.7], "HSE06-D3(BJ)": [4.1, 6.4, 8.0, 9.1], "ωB97M-V": [3.3, 5.7, 7.4, 8.6], "spread": [2.8, 2.3, 1.9, 1.7]}}]}, "notes_on_the_results": {"doubts": ["The layer is crowded, in that its weakest molecule gains 0.3 eV less than a lone one in r²SCAN+rVV10. Any one molecule's loss can relieve that, so a fast loss may only thin the layer."]}, "run_times": ["r²SCAN+rVV10 relaxation, with the learned potential PET-MAD choosing the steps, 2 runs (147 to 163 atoms): 55 to 97 s each on 16 vCPUs (AMD EPYC, Intel Xeon).", "r²SCAN+rVV10 single point, with a search for lower electronic states, 5 runs (147 to 163 atoms): 52 to 197 s each on 16 vCPUs (AMD EPYC, Intel Xeon).", "search for the step's paths with the learned potential PET-MAD and D3(BJ), 2 runs (163 atoms): 3,229 to 6,322 s each on 32 vCPUs (AMD EPYC).", "r²SCAN+rVV10 search for saddles and their ends in the DFT code, with the learned potential PET-MAD choosing the steps (163 atoms): 1,213 s on 16 vCPUs (AMD EPYC).", "r²SCAN+rVV10 relaxation of a molecule in the DFT code, with the learned potential PET-MAD choosing the steps (16 atoms): 22 s on 8 vCPUs (AMD EPYC).", "r²SCAN+rVV10 single point of a molecule in the DFT code, with a search for lower electronic states (16 atoms): 58 s on 8 vCPUs (Intel Xeon).", "rev-vdW-DF2 single point of a molecule in the DFT code, with a search for lower electronic states (16 atoms): 69 s on 8 vCPUs (Intel Xeon).", "optB88-vdW single point of a molecule in the DFT code, with a search for lower electronic states (16 atoms): 64 s on 8 vCPUs (Intel Xeon).", "HSE06-D3(BJ) single point of a molecule in the DFT code, with a search for lower electronic states (16 atoms): 57 s on 8 vCPUs (Intel Xeon).", "ωB97M-V single point of a molecule in the DFT code, with a search for lower electronic states (16 atoms): 162 s on 8 vCPUs (Intel Xeon).", "rev-vdW-DF2 single point, with a search for lower electronic states (163 atoms): 122 s on 16 vCPUs (Intel Xeon).", "optB88-vdW single point, with a search for lower electronic states (163 atoms): 52 s on 16 vCPUs (Intel Xeon).", "HSE06-D3(BJ) single point, with a search for lower electronic states (163 atoms): 184 s on 16 vCPUs (AMD EPYC).", "ωB97M-V single point, with a search for lower electronic states (163 atoms): 488 s on 16 vCPUs (AMD EPYC).", "rev-vdW-DF2 single points on 2 structures in the DFT code, with a search for lower electronic states (163 atoms): 115 s on 16 vCPUs (Intel Xeon).", "optB88-vdW single points on 2 structures in the DFT code, with a search for lower electronic states (163 atoms): 182 s on 16 vCPUs (Intel Xeon).", "HSE06-D3(BJ) single points on 2 structures in the DFT code, with a search for lower electronic states (163 atoms): 777 s on 16 vCPUs (Intel Xeon).", "ωB97M-V single points on 2 structures in the DFT code, with a search for lower electronic states (163 atoms): 1,476 s on 16 vCPUs (Intel Xeon).", "r²SCAN+rVV10 force constants by finite differences in the DFT code, 4 runs (163 atoms): 427 to 1,209 s each on 16 vCPUs (AMD EPYC, Intel Xeon).", "r²SCAN+rVV10 force constants by finite differences in the DFT code (16 atoms): 832 s on 8 vCPUs (Intel Xeon)."]}